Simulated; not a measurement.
{"formula": "Nb3SI6Br", "space_group": "P3m1", "property": "band gap", "method": {"name": "HSE06, without phonons or spin–orbit coupling, but for the values that name the coupling", "program": "dft", "known_error": "We have no test on such crystals, and in our tests on other compounds of early transition metals HSE06 was usually wider than the measured gap, mostly an edge of absorption, by 0.4 to 1.0 eV."}, "notes": ["The change that spin–orbit coupling makes to the gap is from HSE06 made self-consistent with it."], "structure": {"cell": {"a": 7.52, "c": 6.791}, "sites": [["Nb", "3d", 0.1311, 0.8689, 0], ["S", "1a", 0, 0, 0.2489], ["I", "3d", 0.5023, 0.4977, 0.2333], ["I", "3d", 0.8304, 0.1696, 0.7256], ["Br", "1b", "1/3", "2/3", 0.8113]], "relaxed_in": "r²SCAN+rVV10", "starting_structure": "a calculated one, made by putting other elements into a structure from the Materials Project or the Crystallography Open Database and relaxing it with the learned potential PET-OMat"}, "values": {"band_gap_eV": 1.22, "gap_type": "direct", "valence_top_at": "Γ", "conduction_bottom_at": "Γ", "least_direct_gap_eV": 1.22, "band_gap_with_spin_orbit_eV": 1.12, "least_direct_gap_with_spin_orbit_eV": 1.12}, "ground_state": {"method": "r²SCAN+rVV10", "program": "dft", "energy_above_hull_meV_per_atom": 18, "band_gap_eV": 0.66, "band_gap_with_spin_orbit_eV": 0.59, "magnetic_order": "none"}, "run_times": {"this_property": ["HSE06 single point, 2 runs (11 atoms): 14 s (18 k-points) and 28 s (48 k-points) on 16 vCPUs (Intel Xeon).", "HSE06+SOC single point (11 atoms, 18 k-points): 2.2 min on 16 vCPUs (Intel Xeon).", "Together these used 46 vCPU-minutes."]}}